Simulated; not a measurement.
{"formula": "AgInSe2", "space_group": "I-42d", "property": "point defect", "of": {"defect": "Ag vacancy"}, "method": {"name": "r²SCAN+rVV10 supercell at one k-point, searched from several starting structures in PBEsol, corrected for its size, and set against HSE06's band edges", "program": "VASP 6.6.1, with our DFT code for the band edges and the permittivity, and pydefect 0.10.1 for the correction", "known_error": "This sort of defect wasn't checked systematically, but donors' levels deeper than 0.1 eV were 0.4 eV from measured ones on average, and anion vacancies' 0.6 eV; formation energies were 0.5 eV off for Schottky and Frenkel pairs, nearly all in halides, and a like calculation of neutral oxygen vacancies was 0.8 eV off."}, "notes": ["The remaining notes are on the crystal's structure and ground state.", "r²SCAN+rVV10 puts Cu's and Ag's filled d levels too high, so such a compound's gap is typically 0.6 to 1.1 eV too narrow, and can close."], "caution": "Some of these results are doubtful; see the notes after them.", "values": {"host_band_gap_eV": 0.93, "stable_charges": [0, -1], "transition_levels": [{"charges": "0/-1", "above_valence_band_eV": 0.05, "below_conduction_band_eV": 0.88, "kind": "shallow acceptor"}], "formation_energy_with_fermi_level_at_valence_band_top_eV": {"0": 0.72, "-1": 0.77}, "formation_energy_with_fermi_level_in_mid_gap_eV": 0.3, "growth_for_these_energies": {"favours_the_defect": "most", "chemical_potentials_from_elements_at_0_K_eV": {"Ag": -0.29}, "in_equilibrium_with": ["elemental Se", "solid AgIn₃Se₅ (structure by analogy)"]}, "opposite_growth": {"chemical_potentials_from_elements_at_0_K_eV": {"Ag": 0.0}, "in_equilibrium_with": ["elemental Ag"], "adds_to_formation_energy_eV": 0.29}}, "structure": {"cell": {"a": 6.117, "c": 11.803}, "sites": [["Ag", "4a", 0, 0, 0], ["In", "4b", 0, 0, 0.5], ["Se", "8d", 0.2555, 0.25, 0.125]], "relaxed_in": "r²SCAN+rVV10", "starting_structure": "a measured one from the Crystallography Open Database"}, "ground_state": {"method": "r²SCAN+rVV10", "program": "our DFT code", "energy_above_hull_meV_per_atom": 0, "magnetic_order": "none"}, "notes_on_the_results": {"notes": ["Charges from +1 to −1 were calculated, in a supercell of 48 atoms whose images lie 11.3 Å apart. There, at one mean-value k-point, away from Γ, VASP relaxed six defect structures with PBEsol, and then, with r²SCAN+rVV10, the best at each charge that the defect held. A relaxation stops, often at its first step in the second functional, once it is predicted to gain under 4 meV more in the first or 8 meV in the second, and that gain is counted. One that runs out of steps may have up to 50 meV left. The size correction (after Kumagai and Oba) uses a static permittivity of 10.5 to 11.1 by axis, from our DFT code's perturbation theory with r²SCAN. That functional gives this crystal a direct gap of only 0.41 eV, so the permittivity is a rough one, from a coarse k-mesh that avoids the points of high symmetry.", "Aligned by the mean electrostatic potential, HSE06's valence-band top lies 0.35 eV below r²SCAN+rVV10's, and its conduction-band bottom 0.24 eV above r²SCAN+rVV10's, whose gap is 0.35 eV with the supercell's settings. Unless it is said below, a deep level stays put while those edges move, so its depth changes by that edge's shift.", "The level (0/−1) is shallow: no deeper state of its hole was found by a search that began in PBEsol, and a hydrogen-like model with a calculated band mass of 0.39 free-electron masses binds it by roughly 0.047 eV.", "At a charge of −1, its 4 nearest Se (at first 2.64 Å away) move about 0.25 Å inwards.", "With the Fermi level less than 0.17 eV below the conduction-band bottom its energy is below zero, so it would form until it had pushed the Fermi level back."]}, "run_times": {"this_property": ["Our DFT code, r²SCAN single point, 2 runs (8 atoms): 8 s (75 k-points) and 14 s (200 k-points) on 4 vCPUs.", "Our DFT code, r²SCAN single point with band energies, 3 runs (8 atoms, 5×5×5 k-mesh): from 10 s (bands at 3 k-points) to 20 s (bands at 70 k-points) on 4 vCPUs (AMD EPYC), summing to 40 s.", "Our DFT code, HSE06 single point, 2 runs (8 atoms, 75 k-points): 35 to 37 s each on 16 vCPUs (AMD EPYC).", "Our DFT code, r²SCAN DFPT permittivity and Born charges with their ground state (8 atoms, 75 k-points): 2.3 min on 16 vCPUs (AMD EPYC).", "Our DFT code, r²SCAN DFPT Γ-point phonons with their ground state (8 atoms, 75 k-points): 11 min on 16 vCPUs (AMD EPYC).", "pydefect, finite-size charge corrections, 5 runs: 2 to 3 s each on 4 vCPUs (AMD EPYC), summing to 14 s.", "Its runs, timed or not, include those on the perfect crystal, and any on an element, but not those behind its hull of competing phases."]}}